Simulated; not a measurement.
{"formula": "InOBr", "space_group": "Pmmn", "property": "orbital make-up of the electronic states", "method": {"name": "r²SCAN+rVV10, with Löwdin's projections of the states", "program": "our DFT code", "known_error": "In our tests on 61 crystals, our DFT code and VASP agreed within 0.05 eV on a centre and 1 point on a share nine times in ten, but another choice of orbitals often changes a share by 10 to 60% of itself, and typically moves a centre by 0.1 eV, or by 0.3 for an early metal's d and 0.7 for a metal's p."}, "notes": ["Our DFT code projects the states on free atoms' orbitals, made orthogonal by Löwdin's method, and our own script averages over energy, so counts and shares are approximate.", "A shell's centre is the mean energy of the middle 80% of its filled states, over all its element's atoms, and its marks are the means around their 10% and 90% points. Its count includes its share of the bonds, so a formally empty shell has one too.", "What a shell has below the lowest energy that is counted, as in the 2s bands of N, O and F, is left out, so its count can be short.", "Energies are from the valence-band top, and states are counted down to −12 eV, or −17 for In 5s. A shell may have gaps between its marks, so its centre is a mean and needn't be a level. Weight in a distant band can pull a mark far out, and the centre too.", "The shares of the highest filled and the lowest empty state are means over any states that are degenerate with them. Those within 0.3 eV can differ, since a flatter band nearby can outweigh that state.", "The rest of the states lies in shells that aren't named, such as most elements' outer s, or in no orbital, as between the atoms.", "These states are calculated without spin–orbit coupling, which would split Br 4p and In 5p.", "The remaining notes are on the crystal's structure and ground state.", "The gap in r²SCAN+rVV10 is typically 20 to 30% too narrow, by our tests."], "structure": {"origin_choice": 2, "cell": {"a": 3.632, "b": 4.054, "c": 8.655}, "sites": [["In", "2a", 0.25, 0.25, 0.1145], ["O", "2b", 0.25, 0.75, 0.0379], ["Br", "2b", 0.25, 0.75, 0.66]], "relaxed_in": "r²SCAN+rVV10", "starting_structure": "a calculated one from the Materials Project"}, "values": {"filled_shells": {"In 5s": {"electrons_per_atom": 0.7, "centre_eV": -4.72, "lower_mark_eV": -8.0, "upper_mark_eV": -3.1}, "In 5p": {"electrons_per_atom": 0.8, "centre_eV": -2.63, "lower_mark_eV": -3.9, "upper_mark_eV": -1.2}, "O 2p": {"electrons_per_atom": 4.9, "centre_eV": -2.14, "lower_mark_eV": -4.8, "upper_mark_eV": -0.5}, "Br 4p": {"electrons_per_atom": 5.3, "centre_eV": -1.24, "lower_mark_eV": -3.3, "upper_mark_eV": -0.3}}, "shares_within_0.3_eV_of_the_valence_band_top_percent": {"Br 4p": 86, "O 2p": 12, "In 5p": 1, "the rest": 2}, "shares_within_0.3_eV_of_the_conduction_band_bottom_percent": {"In 5s": 56, "Br 4p": 21, "O 2p": 3, "In 5p": 2, "the rest": 18}, "shares_of_the_highest_filled_state_percent": {"Br 4p": 90, "O 2p": 7, "In 5p": 1, "the rest": 2}, "shares_of_the_lowest_empty_state_percent": {"In 5s": 61, "Br 4p": 20, "O 2p": 1, "the rest": 18}}, "ground_state": {"method": "r²SCAN+rVV10", "program": "our DFT code", "energy_above_hull_meV_per_atom": 0, "magnetic_order": "none"}, "run_times": {"this_property": ["Our DFT code, r²SCAN+rVV10 single point with density of states (6 atoms, 126 k-points, 1,470-point k-mesh for the density of states): 8 s on 16 vCPUs (AMD EPYC)."]}}